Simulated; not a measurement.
{"formula": "Ga8BiAs7", "space_group": "F-43m", "property": "barrier to an ion's migration", "of": {"ion": "Ga", "charge": 3, "mechanism": "interstitial", "path": "the easiest"}, "method": {"name": "HSE06 in a supercell, on paths from nudged elastic bands in the learned potential PET-MAD", "program": "The DFT code, with UPET 0.3.1 and ASE 3.30 for the paths", "known_error": "In our tests on 21 barriers of charged defects in insulators, nearly all of them vacancies, HSE06 missed the measured one by 0.16 eV on average and was too low in 17, where r²SCAN missed by 0.13 eV; none of those had a charge of over 2, for which supercells err more."}, "notes": ["Those differ slightly, which adds to the error of any difference between the runs, and can by itself fail a check.", "The values leave out spin–orbit coupling.", "The remaining notes are on the crystal's structure and ground state.", "Without spin–orbit coupling, the gap in r²SCAN of a compound of Pb, Bi or Po can be far wider than the real one, as it is in PbTe and Bi₂Te₃.", "With spin–orbit coupling a gap in r²SCAN is usually too narrow, so it needn't be nearer the real one than the gap without."], "values": {"barrier_eV": null}, "structure": {"cell": {"a": 11.507}, "sites": [["Ga", "16e", 0.1312, 0.1312, 0.1312], ["Ga", "16e", 0.6246, 0.6246, 0.6246], ["Bi", "4a", 0, 0, 0], ["As", "4b", 0.5, 0.5, 0.5], ["As", "24g", 0.0001, 0.25, 0.25]], "relaxed_in": "r²SCAN", "starting_structure": "an ordered model of a disordered alloy, made by putting other elements into a structure from the Materials Project or the Crystallography Open Database and relaxing it with the learned potential PET-OMat"}, "ground_state": {"method": "r²SCAN", "program": "dft", "energy_above_hull_meV_per_atom": 37, "magnetic_order": "none"}, "notes_on_the_results": {"notes": ["No barrier is given, since with the charge of Ga as a simple ion, the supercell of one of the interstitial's forms has no gap left in HSE06, so either that isn't its charge, a level is partly filled, or the supercell is too small.", "The search ran in the learned potential PET-MAD, in a supercell of 64 atoms that repeats every 11.5 Å, with the crystal's lattice held. The interstitial is made by adding Ga³⁺, against a uniform background charge. A real interstitial may take a lower charge than that. The lattice is r²SCAN's, and HSE06's own could give another barrier.", "As the potential relaxes it in this supercell, without DFT, the interstitial can rest in several forms. Form A is at (0.00, 0.00, 0.24), with 4 Ga at 2.63 Å, 1 Bi at 2.91 Å and 5 As at 2.92 to 3.06 Å. Form B, which is 0.14 eV higher, is at (0.25, 0.25, 0.75), with 4 Ga at 2.63 Å and 6 As at 2.95 Å. Form C, which is 0.15 eV higher, is at (0.13, 0.37, 0.63), with 3 As at 2.55 Å and 1 Bi at 2.72 Å. Form D, which is 0.33 eV higher, is at (0.12, 0.12, 0.38), with 4 As at 2.57 Å and 6 Ga at 2.92 to 2.97 Å. In HSE06, form C is the lowest, and form A is 0.36 eV higher.", "Energies are counted from the interstitial's lowest form, and the potential's values, in the same supercell, are in brackets. Those, and the lengths of the hops, come from structures that the potential relaxed and DFT didn't. The interstitial's hops calculated in HSE06 are one from form C to form A, of 2.45 Å along ⟨111⟩, with its saddle at 0.60 eV (0.80); one from form C to form B, of 2.44 Å along ⟨111⟩, at 1.12 eV (0.82).", "The potential's own energies, on structures that it relaxed and DFT didn't, give 0.82 eV in this supercell. DFT has no energy for the saddle that limits the path, and each figure that it has fails a check, so it may be far off, and doesn't count as a value.", "In the supercell the potential has 0.82 eV for the saddle that limits its own easiest path, and on the same structures, with no atom moved, a second potential, PET-OMat, has 1.02 eV."]}, "run_times": {"this_property": ["HSE06 single point (16 atoms, 16 k-points): 19 s on 16 vCPUs (AMD EPYC).", "HSE06 single point, 3 runs (65 atoms, 4 k-points, charged cell): 50 to 57 s each on 32 vCPUs (AMD EPYC), summing to 2.6 min.", "r²SCAN single point, 10 runs: from 6 s (16 atoms, 16 k-points) to 50 s (65 atoms, 4 k-points, charged cell) on 4 vCPUs (AMD EPYC), summing to 5.9 min.", "r²SCAN single point (65 atoms, 4 k-points, charged cell): 14 s on 16 vCPUs (AMD EPYC).", "The learned potential PET-MAD, relaxations and nudged elastic bands for an interstitial's hops (65 atoms, at least 4 paths, minima and saddles relaxed again with 257 atoms): 90 s on 16 vCPUs (AMD EPYC).", "The learned potential PET-MAD, finite-difference Hessian to precondition DFT's steps, 4 runs (65 atoms): 83 to 88 s each on 4 vCPUs (AMD EPYC), summing to 5.7 min.", "HSE06 single point, 3 runs (65 atoms, 4 k-points, charged cell): 6.8 to 9.6 min each on 32 vCPUs (AMD EPYC), summing to 23 min.", "Together these used 15 vCPU-hours."]}}